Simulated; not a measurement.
{"material": "amorphous SiO₂/largely crystalline HfO₂ with an oxide layer of 75% U and 25% Yb", "family": "dipole layers between amorphous silica and largely crystalline hafnia", "design": {"dopant": "U", "codopant": "Yb", "share": 25}, "added_cations_1e14_per_cm2": {"U": 5.44, "Yb": 1.81}, "method": "Learned potentials made this structure. NEP89 quenched the two films, and PET-MAD relaxed them, and then, with every mass set to 25 u, melted the middle of the stack at 5000 K, held it at 3200 K for 4.5 ps, cooled it to 1400 K in 9 ps and then to 100 K, and relaxed it. r²SCAN in VASP at 420 eV (PAW, Γ point, dipole correction) then relaxed it for up to 12 steps, towards 0.12 eV/Å. Atoms tagged 0 stayed where the potentials put them, and those tagged 2 moved as one body. A threshold shift is the vacuum step of a blank, which is the same stack with a layer of HfO₂, less this stack's. The learned potential is poor for open 4f shells, so it melted Lu in place of Yb, and only the DFT relaxation tells the two apart. There Yb is trivalent, with its 4f electrons held in the core, so their levels are left out of the gap. Our DFT code has no PAW file of Eu, Gd or Yb with 4f in the core, so VASP calculated these cells. The undoped ones are our DFT code's.", "check_against_measurements": "This method missed its check: for six elements, differences between mean shifts were 0.32 V off, where 0.25 was allowed and predicting no change gives 0.44. That supports a large change's direction, and not its size. The other quantities are unchecked. No measured shift was compared for U. No measured shift was compared for Yb.", "limits": "There is no silicon channel, gate metal or fixed charge, and the layer was put at the interface by hand. The potentials have no explicit long-range electrostatics. PET-MAD's energies favour large dipoles more than r²SCAN's do, so it probably exaggerates differences between layers. The slab's free faces can set its gap. The melt's height is fixed by an assumed volume for each oxide, which the added thickness mostly repeats.", "note": "This is one small glass. Its step scatters from glass to glass by 0.6 to 1.2 V, depending on the layer, so only the mean of many is a prediction. A state's shares are of its weight inside VASP's PAW spheres, and another division would give other shares.", "zero_of_the_shifts": "The blank only adds HfO₂ to HfO₂, which should shift nothing, yet its vacuum step lies 0.26 ± 0.05 V from that of the stack with no layer, for an unknown cause. So the zero of these shifts is unsure by about that much, and those from the blank were mostly more negative than the measured ones. This layer's mean shift is negative from the blank and positive from the stack with no layer, so the calculation doesn't show which way it moves a threshold.", "threshold_shift_of_all_cells_V": {"mean": -0.079, "standard_error": 0.065, "cells": 127, "mean_from_the_stack_with_no_layer": 0.186}, "r2SCAN": {"vacuum_step_hafnia_less_silica_eV": -1.785, "slab_gap_eV": 1.101, "highest_filled_state_shares": {"O": 0.91, "Si": 0.0, "Hf": 0.01, "Yb": 0.07, "U": 0.0}, "lowest_empty_state_shares": {"O": 0.04, "Si": 0.0, "Hf": 0.0, "Yb": 0.0, "U": 0.96}, "threshold_shift_V": 0.083, "largest_force_left_eV_per_angstrom": 0.482, "dopants": {"U": {"effective_coordination_number": 4.66, "oxygen_bond_angstrom": 2.031, "share_of_its_oxygens_on_Si": 0.21, "share_of_its_oxygens_on_Hf": 0.55}, "Yb": {"effective_coordination_number": 5.23, "oxygen_bond_angstrom": 2.213, "share_of_its_oxygens_on_Si": 0.46, "share_of_its_oxygens_on_Hf": 0.38}}, "Si_O_Si_bridges": 40, "oxygens_on_one_Si": 16, "O_O_bonds": 0}, "structure_from_the_learned_potentials": {"cell_angstrom": [10.5, 10.5, 30.0], "elements": "O O O O O Si Si Si Si O Si Si O O O O O O O O Si Si O O Si Si O O O O Si O O Si Si O O Si O O Si Si Si Si O Si O O O O O O Si Si O O O Si O O O O O Si O O O O O Si O O Hf O Hf Hf Hf Hf O O O O O O O O O O O Hf O O O O O O O O O O O O O O Hf Hf Hf O O O O O Hf Hf Hf O O O O O Hf Hf Hf Hf Hf Hf O Hf O Hf Hf O O O O O Hf Hf O O Hf O O O O O Yb U O O U U O U U O O Yb O O O O O O O U O O O O O O O", "tags": "01101001111001001110010101100011110000111111101110000111000000000011100122111121112121122122212112121221121221212121121212212222112211112122211211111111111111111111111111111", "positions_angstrom": [[1.5, 6.109, 8.565], [9.919, 10.029, 11.982], [8.724, 8.368, 10.516], [9.453, 1.032, 5.238], [7.155, 9.868, 11.647], [4.208, 8.184, 6.243], [9.647, 2.476, 6.033], [1.503, 5.787, 13.607], [3.423, 9.564, 12.344], [2.642, 8.167, 11.98], [7.942, 5.087, 9.358], [3.072, 6.487, 8.432], [7.533, 4.379, 7.934], [9.02, 3.087, 12.72], [8.498, 3.562, 5.62], [2.8, 2.696, 7.557], [2.136, 1.409, 9.815], [1.04, 2.579, 11.894], [4.409, 9.747, 11.057], [9.347, 2.106, 7.596], [7.524, 4.675, 6.348], [0.111, 2.989, 13.166], [7.769, 8.031, 7.677], [3.727, 2.527, 11.514], [6.704, 9.218, 7.707], [0.076, 6.722, 8.912], [5.249, 2.804, 17.161], [3.265, 4.152, 5.473], [8.193, 6.123, 5.964], [9.105, 8.671, 5.437], [2.301, 1.715, 11.401], [5.101, 1.176, 13.24], [8.993, 0.502, 9.761], [5.234, 2.025, 11.882], [9.963, 10.041, 5.75], [0.976, 9.902, 5.23], [5.645, 8.907, 6.522], [2.952, 1.328, 8.422], [5.917, 1.329, 10.599], [2.411, 0.336, 12.285], [7.79, 3.783, 11.95], [3.403, 6.72, 11.581], [8.605, 9.965, 10.977], [0.397, 3.592, 19.857], [7.438, 5.262, 12.636], [2.338, 2.895, 6.001], [7.438, 3.006, 18.73], [3.599, 6.646, 9.974], [6.966, 6.192, 9.942], [3.351, 7.867, 7.596], [0.69, 3.065, 5.868], [9.98, 10.101, 7.372], [4.397, 5.188, 6.111], [5.257, 0.014, 9.907], [6.005, 9.247, 9.194], [0.512, 2.404, 18.778], [5.934, 4.643, 5.908], [2.359, 10.478, 5.845], [3.961, 5.355, 7.68], [3.424, 9.337, 5.423], [2.252, 0.192, 7.477], [2.692, 1.472, 5.251], [4.458, 0.77, 8.686], [8.807, 7.499, 6.57], [10.143, 7.243, 7.433], [4.354, 6.725, 5.496], [8.044, 3.811, 10.39], [9.488, 5.608, 9.317], [6.256, 3.242, 12.242], [9.003, 0.622, 8.153], [7.481, 0.161, 7.724], [2.307, 5.674, 12.179], [3.964, 5.029, 24.341], [5.114, 3.278, 24.766], [0.349, 7.156, 18.916], [2.979, 5.621, 16.725], [10.309, 8.119, 11.913], [0.694, 0.272, 19.332], [10.364, 3.288, 24.77], [1.544, 10.318, 21.193], [1.034, 5.013, 19.309], [3.898, 5.038, 18.617], [2.672, 3.286, 24.717], [4.012, 6.954, 20.343], [5.434, 5.029, 22.952], [7.292, 8.667, 16.286], [6.525, 5.284, 19.043], [5.433, 8.531, 22.949], [10.36, 10.287, 24.765], [5.458, 6.964, 18.947], [7.919, 10.285, 24.715], [7.961, 8.535, 22.758], [5.435, 1.532, 22.947], [3.974, 3.368, 14.37], [2.669, 10.282, 24.712], [7.084, 10.16, 21.091], [8.56, 7.654, 12.993], [2.713, 1.538, 22.757], [0.331, 1.952, 14.358], [2.711, 8.536, 22.753], [9.581, 9.064, 19.412], [5.111, 10.281, 24.762], [5.109, 6.779, 24.764], [1.908, 3.93, 16.6], [5.358, 3.551, 19.052], [1.299, 10.288, 23.239], [8.049, 8.324, 20.611], [7.962, 5.034, 22.76], [10.36, 6.784, 24.766], [9.573, 2.844, 16.523], [7.917, 6.788, 24.715], [1.546, 6.837, 21.057], [6.553, 3.282, 23.24], [8.794, 9.421, 17.519], [1.303, 3.288, 23.241], [6.192, 7.497, 14.313], [6.765, 6.789, 21.146], [7.964, 1.537, 22.759], [1.58, 8.798, 19.112], [7.921, 3.285, 24.717], [2.776, 5.125, 20.496], [3.962, 8.53, 24.338], [9.212, 8.534, 24.343], [7.901, 5.051, 20.623], [6.549, 6.781, 23.241], [9.215, 5.034, 24.344], [2.668, 6.786, 24.708], [3.967, 1.531, 24.341], [3.979, 3.418, 20.579], [3.559, 1.288, 20.728], [6.55, 10.283, 23.24], [0.184, 8.536, 22.953], [4.226, 9.942, 20.839], [6.724, 3.41, 21.126], [6.255, 0.802, 15.618], [9.582, 9.156, 15.309], [9.216, 1.537, 24.344], [2.796, 8.604, 20.703], [0.185, 1.54, 22.954], [2.713, 5.031, 22.755], [1.298, 6.785, 23.237], [5.523, 1.548, 19.787], [4.87, 6.53, 12.282], [0.183, 5.035, 22.951], [0.537, 7.617, 10.17], [2.566, 1.013, 19.118], [7.508, 2.296, 16.763], [5.293, 8.729, 15.508], [9.536, 7.443, 17.319], [10.458, 0.153, 17.399], [4.771, 1.933, 15.204], [7.565, 1.434, 20.137], [6.955, 8.31, 18.948], [0.863, 2.162, 16.436], [5.969, 5.15, 14.074], [4.98, 5.418, 15.611], [4.314, 9.886, 16.472], [6.88, 7.651, 11.464], [2.553, 1.394, 16.051], [7.742, 0.55, 18.081], [6.634, 3.417, 14.936], [2.531, 6.028, 14.804], [1.46, 3.369, 21.092], [0.564, 4.462, 13.699], [0.447, 7.046, 13.598], [8.946, 7.439, 15.078], [1.649, 6.735, 17.49], [4.105, 9.284, 13.784], [8.121, 5.782, 15.198], [9.201, 6.608, 20.192], [9.44, 1.004, 20.316], [4.614, 7.295, 17.201], [9.409, 3.788, 20.402]]}, "structure_after_r2SCAN": {"cell_angstrom": [10.5, 10.5, 30.0], "elements": "O O O O O Si Si Si Si O Si Si O O O O O O O O Si Si O O Si Si O O O O Si O O Si Si O O Si O O Si Si Si Si O Si O O O O O O Si Si O O O Si O O O O O Si O O O O O Si O O Hf O Hf Hf Hf Hf O O O O O O O O O O O Hf O O O O O O O O O O O O O O Hf Hf Hf O O O O O Hf Hf Hf O O O O O Hf Hf Hf Hf Hf Hf O Hf O Hf Hf O O O O O Hf Hf O O Hf O O O O O Yb U O O U U O U U O O Yb O O O O O O O U O O O O O O O", "tags": "01101001111001001110010101100011110000111111101110000111000000000011100122111121112121122122212112121221121221212121121212212222112211112122211211111111111111111111111111111", "positions_angstrom": [[1.5, 6.109, 8.565], [9.946, 10.126, 11.954], [8.729, 8.512, 10.465], [9.453, 1.032, 5.238], [7.151, 10.027, 11.614], [4.208, 8.184, 6.243], [9.647, 2.476, 6.033], [1.484, 5.877, 13.555], [3.297, 9.642, 12.282], [2.492, 8.252, 11.917], [7.914, 5.135, 9.334], [3.072, 6.487, 8.432], [7.533, 4.379, 7.934], [8.963, 3.405, 12.765], [8.498, 3.562, 5.62], [2.8, 2.696, 7.557], [2.121, 1.464, 9.797], [0.905, 2.649, 11.837], [4.378, 9.731, 11.067], [9.347, 2.106, 7.596], [7.524, 4.675, 6.348], [0.026, 3.107, 13.119], [7.769, 8.031, 7.677], [3.592, 2.683, 11.568], [6.704, 9.218, 7.707], [0.07, 6.711, 8.896], [5.261, 3.344, 17.035], [3.265, 4.152, 5.473], [8.193, 6.123, 5.964], [9.105, 8.671, 5.437], [2.21, 1.824, 11.369], [4.884, 1.389, 13.368], [8.989, 0.617, 9.76], [5.1, 2.188, 11.959], [9.963, 10.041, 5.75], [0.976, 9.902, 5.23], [5.645, 8.907, 6.522], [2.952, 1.328, 8.422], [5.732, 1.412, 10.7], [2.326, 0.427, 12.215], [7.663, 3.987, 11.988], [3.292, 6.815, 11.534], [8.618, 10.096, 10.975], [0.402, 4.314, 19.57], [7.299, 5.502, 12.575], [2.338, 2.895, 6.001], [7.502, 3.694, 18.462], [3.598, 6.697, 9.962], [6.95, 6.297, 9.854], [3.351, 7.867, 7.596], [0.69, 3.065, 5.868], [9.98, 10.101, 7.372], [4.397, 5.188, 6.111], [5.239, 0.056, 9.948], [6.016, 9.284, 9.226], [0.454, 3.121, 18.485], [5.934, 4.643, 5.908], [2.359, 10.478, 5.845], [3.961, 5.355, 7.68], [3.424, 9.337, 5.423], [2.252, 0.192, 7.477], [2.692, 1.472, 5.251], [4.458, 0.77, 8.686], [8.807, 7.499, 6.57], [10.143, 7.243, 7.433], [4.354, 6.725, 5.496], [7.922, 3.92, 10.43], [9.474, 5.615, 9.328], [6.182, 3.353, 12.296], [9.003, 0.622, 8.153], [7.481, 0.161, 7.724], [2.212, 5.739, 12.095], [3.97, 5.805, 24.007], [5.12, 4.054, 24.432], [0.427, 7.881, 18.696], [3.012, 6.252, 16.567], [10.319, 8.215, 11.84], [0.73, 0.986, 19.038], [10.37, 4.064, 24.436], [1.6, 11.092, 20.87], [1.046, 5.739, 19.042], [3.975, 5.775, 18.4], [2.678, 4.061, 24.383], [4.034, 7.695, 20.061], [5.441, 5.805, 22.618], [7.348, 9.286, 16.031], [6.596, 6.014, 18.734], [5.44, 9.307, 22.616], [10.367, 11.063, 24.431], [5.55, 7.701, 18.724], [7.925, 11.061, 24.381], [7.967, 9.311, 22.424], [5.441, 2.308, 22.613], [4.236, 3.969, 14.166], [2.675, 11.058, 24.378], [7.104, 10.901, 20.774], [8.538, 7.856, 12.907], [2.719, 2.314, 22.424], [0.134, 2.075, 14.345], [2.718, 9.312, 22.419], [9.664, 9.767, 19.104], [5.117, 11.057, 24.428], [5.115, 7.555, 24.431], [1.974, 4.537, 16.575], [5.43, 4.282, 18.859], [1.306, 11.063, 22.906], [8.116, 9.074, 20.306], [7.968, 5.809, 22.426], [10.366, 7.56, 24.432], [9.634, 3.698, 16.22], [7.923, 7.564, 24.382], [1.56, 7.608, 20.72], [6.559, 4.058, 22.906], [8.874, 10.068, 17.214], [1.309, 4.064, 22.908], [6.173, 7.953, 14.175], [6.774, 7.564, 20.805], [7.97, 2.313, 22.425], [1.638, 9.552, 18.814], [7.927, 4.061, 24.383], [2.801, 5.867, 20.214], [3.968, 9.306, 24.004], [9.218, 9.31, 24.009], [7.95, 5.815, 20.321], [6.555, 7.557, 22.907], [9.221, 5.81, 24.01], [2.674, 7.562, 24.374], [3.973, 2.307, 24.007], [3.988, 4.151, 20.309], [3.556, 2.037, 20.42], [6.556, 11.059, 22.906], [0.19, 9.312, 22.619], [4.254, 10.704, 20.497], [6.697, 4.226, 20.788], [6.505, 1.45, 15.428], [9.646, 9.524, 15.046], [9.222, 2.312, 24.01], [2.856, 9.358, 20.392], [0.191, 2.316, 22.62], [2.719, 5.807, 22.422], [1.304, 7.561, 22.903], [5.566, 2.287, 19.562], [4.748, 6.695, 12.289], [0.189, 5.811, 22.617], [0.513, 7.64, 10.133], [2.566, 1.804, 18.798], [7.674, 2.925, 16.518], [5.404, 9.383, 15.246], [9.533, 8.053, 17.148], [10.486, 0.875, 17.084], [4.739, 2.367, 15.254], [7.628, 2.157, 19.87], [7.05, 9.033, 18.653], [0.868, 2.884, 16.173], [5.787, 5.564, 14.037], [5.003, 5.964, 15.711], [4.438, 10.728, 16.128], [6.855, 7.806, 11.305], [2.615, 2.113, 15.664], [7.852, 1.196, 17.895], [6.675, 4.007, 14.874], [2.574, 6.33, 14.632], [1.478, 4.09, 20.786], [0.745, 4.435, 13.81], [0.318, 7.026, 13.52], [8.901, 7.819, 14.969], [1.723, 7.461, 17.261], [3.92, 9.382, 13.747], [7.98, 6.236, 15.228], [9.247, 7.356, 19.959], [9.504, 1.667, 20.067], [4.729, 8.158, 16.971], [9.415, 4.503, 20.135]]}, "run_times": ["melt and quench of 2 cells with the learned potential PET-MAD, 64 runs (173 atoms): 2,969 to 5,810 s each on 4 vCPUs (AMD EPYC, Intel Xeon).", "r²SCAN relaxation in VASP, 127 runs (173 atoms): 1,730 to 6,597 s each on 16 vCPUs (AMD EPYC, Intel Xeon).", "HSE06 single point in VASP, 4 runs (173 atoms): 1,782 to 3,195 s each on 16 vCPUs (AMD EPYC, Intel Xeon).", "r²SCAN relaxation in VASP, with no result as it passed its time limit: 24,004 s on 16 vCPUs (Intel Xeon)."]}